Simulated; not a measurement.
{"series": "Hf(CH3O)(MeCp)(CH3)* (MeCp is methylcyclopentadienyl, C6H7), on the clean faces of conductors", "what_changes": "the face", "about": "These values are gathered from the members' own records, and the series may have further members that aren't given here. A pair of members is compared in the methods that have both. The methods disagree on it if two put it in opposite orders, each by more than any stated margin, and it's otherwise too close to tell if one is within that margin. Signs are counted likewise. A percentage is null where the mean size is within the margin. Agreement between methods doesn't show that they're right.", "quantities": [{"quantity": "the energy of Hf(solid) + 8 CH4(g) + H2O(g) → Hf(CH3O)(MeCp)(CH3)* + 10.5 H2(g), in eV", "methods_and_checks": ["Plane-wave PAW DFT. rev-vdW-DF2 made the structures and vibrations, from starts that learned potentials proposed, and r²SCAN+rVV10, optB88-vdW and RPBE are single points on those structures. optB88-vdW is close kin to rev-vdW-DF2, so their agreement shows little, and RPBE has no dispersion, so it binds large fragments too weakly. A star marks what is adsorbed. Each fragment is alone in its cell on a clean face, where a film that grows is crowded and rough. Energies are electronic, with no zero-point energy unless they say so. Against 9 binding energies of H, O and small molecules on Ru, Rh and Ir, derived from measurements, the mean absolute error was 0.33 eV (29% of the mean size) in rev-vdW-DF2, 0.49 (43%) in r²SCAN+rVV10, 0.33 (29%) in optB88-vdW and 0.29 (25%) in RPBE. In rev-vdW-DF2, all of them were too strong. RPBE's error is mostly that of NH₃ and two alkanes, which it binds too weakly or not at all. In rev-vdW-DF2, 7 differences between them of over 0.2 eV (0.61 on average) were 25% off, and 100% had the right sign. So rev-vdW-DF2 missed our pass mark (0.2 eV and 25%, with differences under 50% off and 85% right in sign). Trends between faces are barely tested. No measured case had a halogen, a precursor or a large ligand, or was on Mo or a compound. In all 26 whole reactions that were checked against tabulated enthalpies (of metal halides, carbonyls and RuO₄), all four methods put the way from the gaseous precursor to the film too far uphill, by a mean 1.6 to 1.9 eV a molecule (47% to 57% of the mean size). Their spread doesn't show this error, and how it's shared among the steps is unknown."], "members": [{"member": "HfN(100)", "rev-vdW-DF2": 3.59, "r²SCAN+rVV10": 3.93, "optB88-vdW": 3.22, "RPBE": 6.61}, {"member": "HfSi(210)", "rev-vdW-DF2": 3.36, "r²SCAN+rVV10": 3.94, "optB88-vdW": 3.15, "RPBE": 6.28}], "agreement": {"margin": 0.05, "all methods but RPBE": {"on_each_member's_sign": {"agree": 2, "disagree": 0}, "on_each_pair's_order": {"agree": 0, "disagree": 0, "too_close_to_tell": 1}}, "all methods": {"on_each_member's_sign": {"agree": 2, "disagree": 0}, "on_each_pair's_order": {"agree": 0, "disagree": 0, "too_close_to_tell": 1}}, "r²SCAN+rVV10 against rev-vdW-DF2": {"on_each_member's_sign": {"agree": 2, "disagree": 0}, "on_each_pair's_order": {"agree": 0, "disagree": 0, "too_close_to_tell": 1}, "mean_difference": 0.46, "mean_absolute_difference_as_percent_of_the_mean_size": 13.2, "mean_absolute_difference_in_changes_between_members_as_percent_of_their_mean_size": 104.3}, "optB88-vdW against rev-vdW-DF2": {"on_each_member's_sign": {"agree": 2, "disagree": 0}, "on_each_pair's_order": {"agree": 1, "disagree": 0}, "mean_difference": -0.29, "mean_absolute_difference_as_percent_of_the_mean_size": 8.3, "mean_absolute_difference_in_changes_between_members_as_percent_of_their_mean_size": 69.6}, "RPBE against rev-vdW-DF2": {"on_each_member's_sign": {"agree": 2, "disagree": 0}, "on_each_pair's_order": {"agree": 1, "disagree": 0}, "mean_difference": 2.97, "mean_absolute_difference_as_percent_of_the_mean_size": 85.5, "mean_absolute_difference_in_changes_between_members_as_percent_of_their_mean_size": 43.5}}}]}